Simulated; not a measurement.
{"formula": "Pd3CuZn2", "space_group": "Cmmm", "property": "plasma frequency and Fermi velocity", "method": {"name": "r²SCAN", "program": "The DFT code and BoltzTraP2 26.3.1", "known_error": "In our tests on 28 metals, its plasma frequencies missed the measured ones by 13% in the median and were mostly too high, most of all in the magnets Fe and FeSn, at 1.7 and 2.6 times the measured."}, "notes": ["BoltzTraP2 interpolated the bands from 1454 irreducible k-points. The sums over the Fermi surface are at 300 K, without spin–orbit coupling. The plasma frequency is Drude's, unscreened. All electrons are taken to have one mean free path λ, which isn't calculated. Correlations that make electrons heavier are left out."], "structure": {"cell": {"a": 4.28, "b": 12.834, "c": 5.957}, "sites": [["Pd", "4k", 0, 0, 0.2491], ["Pd", "8n", 0, 0.334, 0.25], ["Cu", "4i", 0, 0.1687, 0], ["Zn", "2b", 0.5, 0, 0], ["Zn", "2c", 0.5, 0, 0.5], ["Zn", "4j", 0, 0.167, 0.5]], "relaxed_in": "r²SCAN", "starting_structure": "a calculated one from the Alexandria database"}, "values": {"plasma_frequency_eV": 5.5, "rms_fermi_velocity_1e5_m_per_s": 7.43, "resistivity_times_mean_free_path_1e-16_ohm_m2": 13.7, "lowest_plasma_frequency_eV": 5.32, "highest_plasma_frequency_eV": 5.6, "resistivity_times_mean_free_path_along_best_axis_1e-16_ohm_m2": 12.2, "resistivity_times_mean_free_path_along_worst_axis_1e-16_ohm_m2": 15.9}, "ground_state": {"method": "r²SCAN", "program": "dft", "energy_above_hull_meV_per_atom": 7, "magnetic_order": "none"}, "notes_on_the_results": {"notes": ["The plasma frequency is 5.60 eV along a, 5.58 along b and 5.32 along c, with a root mean square of 5.50. On their own k-mesh, these sums have 0.29 states per eV and atom at the Fermi level.", "The resistivity times λ is 12.2 × 10⁻¹⁶ Ω m² along a, 13.4 along b and 15.9 along c, with a harmonic mean of 13.7."]}, "run_times": {"this_property": ["r²SCAN single point with band energies, 8 runs (12 atoms, 270 k-points): from 17 s (bands at 88 k-points) to 48 s (bands at 516 k-points) on 16 vCPUs (Intel Xeon), summing to 4.2 min.", "BoltzTraP2, band interpolation and Boltzmann transport, 4 runs (12 atoms, 6 bands): from 9 s (516 irreducible k-points) to 17 s (1,454 irreducible k-points) on 4 vCPUs (AMD EPYC), summing to 50 s.", "Together these used 70 vCPU-minutes."]}}